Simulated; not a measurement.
{"formula": "Ag3PdF6", "space_group": "Fmmm", "property": "band gap and magnetic moments under pressure", "method": {"name": "r²SCAN, from cells of slightly less and more volume with the shape and atoms relaxed, at 0 K", "program": "dft", "known_error": "In our tests of r²SCAN on nine mostly stiff crystals without moments, the gap's dE/d ln V was on average 1.0 eV from the measured one and its dE/dP 7 meV per GPa, though a soft crystal's error per GPa can be many times that, and those tests say nothing of a magnet's slopes."}, "notes": ["The remaining notes are on the crystal's structure and ground state.", "r²SCAN can choose the wrong magnetic order, or give one to a crystal that really has none."], "caution": "Some of these results are doubtful; see the notes after them.", "structure": {"cell": {"a": 6.893, "b": 8.18, "c": 10.862}, "sites": [["Ag", "4a", 0, 0, 0], ["Ag", "8f", 0.25, 0.25, 0.25], ["Pd", "4b", 0, 0, 0.5], ["F", "8h", 0, 0.263, 0], ["F", "16n", 0.2181, 0, 0.3655]], "relaxed_in": "r²SCAN", "starting_structure": "a calculated one from the Alexandria database"}, "values": {"gap_slope_with_pressure_meV_per_GPa": -9.7, "gap_slope_with_log_volume_eV": 0.51, "least_direct_gap_slope_with_log_volume_eV": 0.45, "log_moment_slope_with_log_volume": -0.2, "hydrostatic_bulk_modulus_GPa": 53.2}, "ground_state": {"method": "r²SCAN", "program": "dft", "energy_above_hull_meV_per_atom": 66, "band_gap_eV": 0.73, "magnetic_order": "antiferromagnetic"}, "notes_on_the_results": {"notes": ["With 2% less and more volume (steps of 0.02 in ln V), and the shape and atoms relaxed, in the same magnetic order, the pressure changes by +1.10 and −1.02 GPa, which is a bulk modulus of 53.2 GPa. Each 1% of volume changes a by 0.82%, b by 0.10% and c by 0.09%.", "The r²SCAN gap changes by −11 meV when squeezed and by +10 meV when stretched, so dE/d ln V is 0.51 eV and dE/dP is −9.7 meV per GPa.", "The least direct gap changes by −9 meV when squeezed and by +9 meV when stretched, so its dE/d ln V is 0.45 eV and its dE/dP is −8.4 meV per GPa.", "The integral of the spin density's size, which is 0.13 μB per atom, changes by +0.32% when squeezed and by −0.48% when stretched, so d ln m/d ln V is −0.20.", "A small strain leads to a lower energy, so the structure may be unstable, and these results are for it with its symmetry kept.", "A slope of under 1 eV in the volume is within the method's error, so even its sign is unsure.", "The remaining notes are on the crystal's structure and ground state.", "Another structure of this formula, one from Alexandria in space group P2_1/c, lies 59 meV per atom below the crystal.", "Without a U, the gap in r²SCAN of a compound with moments on an open d shell can be several times too narrow."]}, "run_times": {"this_property": ["r²SCAN relaxation in a fixed cell, 8 runs (20 atoms, 144 k-points, spin-polarised): from 25 s to 65 s (both of those: 4 steps) on 16 vCPUs, summing to 6.6 min.", "r²SCAN single point with band energies, 3 runs (20 atoms, 144 k-points, spin-polarised): from 35 s to 46 s (both of those: bands at 41 k-points) on 16 vCPUs (Intel Xeon), summing to 2.0 min.", "Together these used 2.3 vCPU-hours."]}}